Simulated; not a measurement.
{"formula": "Cs4NpO5", "space_group": "I4", "property": "magnetic ordering temperature, exchange couplings and magnons", "method": {"name": "r²SCAN+U (U = 1 eV on Np) fit to collinear orders' energies, with a classical Monte Carlo", "program": "The DFT code and UppASD 6.0.2", "known_error": "Our tests had too few crystals with such spins to give its error."}, "notes": ["These values belong to the calculated collinear order, which may well not be the real one, and another order would have others.", "The couplings are from the energies of collinear orders, with the relaxed crystal held. 12 runs were made, in cells of up to 40 atoms. The k-meshes have 15 to 24 points.", "The Curie–Weiss temperature is much rougher than an ordering temperature, and can have the wrong sign where couplings compete.", "With the same couplings, quantum spins S would have mean-field and Curie–Weiss temperatures (S + 1)/S times as large as these classical ones.", "With a U the couplings and magnons may still be too strong. Classical spins order too low, which can hide that in the temperature.", "The remaining notes are on the crystal's structure and ground state.", "The ground state's moments on neptunium are the spins alone, without the orbital moments that spin–orbit coupling brings. The real moments on neptunium, and their order, may be quite different, or they may vanish.", "With spin–orbit coupling a gap in r²SCAN+U is usually too narrow, so it needn't be nearer the real one than the gap without.", "r²SCAN+U can choose the wrong magnetic order, or give one to a crystal that really has none."], "caution": "Some of these results are doubtful; see the notes after them.", "structure": {"cell": {"a": 9.089, "c": 5.835}, "sites": [["Cs", "8c", 0.0981, 0.2994, 0], ["Np", "2a", 0, 0, 0.4773], ["O", "2a", 0, 0, 0.1195], ["O", "8c", 0.0729, 0.2072, 0.4965]], "relaxed_in": "r²SCAN+U (U = 1 eV on Np)", "starting_structure": "a calculated one from the Alexandria database"}, "values": {"neel_temperature_K": null}, "ground_state": {"method": "r²SCAN+U", "program": "dft", "energy_above_hull_meV_per_atom": 54, "magnetic_order": "antiferromagnetic", "kind_of_order_is_decided_in_this_method": false}, "notes_on_the_results": {"notes": ["Because of the f moments of Np, none of the figures below is given as a value.", "They are fitted to E = −Σ J e·e over pairs of unit vectors, so a positive J favours parallel spins. There are 3 couplings, out to 9.1 Å, which take in those of longer bonds. The fit misses the energies by 0.00 meV per spin, where those energies span 0.34 meV per spin. The spins are Np 1.0 μB, by the orders' net moments. Spin–orbit coupling is left out, and the functional describes the f moments of Np badly, so what follows may be far from the truth.", "The chief couplings in meV, each with the first atom's number of such neighbours and how their spins lie: Np–Np −0.16 (2 at 5.84 Å, opposed), 0.00 (8 at 7.06 Å, half opposed), 0.00 (4 at 9.09 Å, half opposed).", "All of one atom's couplings add up to: Np +0.32 meV. In such a sum each counts as positive where it favours this order. In the model, parallel spins lie 0.33 meV per spin above this order, with the structure held.", "Cooled in UppASD, the model ends in a spiral or canted state, 0.01 meV per spin below this order. That gain is 4.7% of the cooled state's energy. In that state the Np–Np pairs at 7.06 Å that are opposed in this order have a mean cosine of 0.00, and the Np–Np pairs at 9.09 Å that are parallel in this order have a mean cosine of −1.00.", "In a classical Monte Carlo (UppASD) the cooled state orders at 0.38 K, against 1.3 K in mean field. That state isn't the collinear order that was calculated. The Curie–Weiss temperature is −1.3 K for these classical spins.", "The remaining notes are on the crystal's structure and ground state.", "The crystal lies 54 meV per atom above another structure of this formula, one built by analogy with a form of Tl₄NpO₅, in space group I4/m.", "The magnetic order is undecided, since the lowest states are too close to rank with confidence.", "The gap depends on the order: in r²SCAN+U and on the same k-points, another state, with a net moment of 1.0 μB per formula unit, has a gap that is 0.17 eV narrower."]}, "run_times": {"this_property": ["r²SCAN+U single point, 8 runs (spin-polarised): from 30 s (40 atoms, 16 k-points) to 1.9 min (40 atoms, 18 k-points) on 16 vCPUs, summing to 8.5 min.", "r²SCAN+U single point, 4 runs (20 atoms, 24 k-points, spin-polarised): 1.7 to 2.2 min each on 4 vCPUs (Intel Xeon), summing to 7.5 min.", "UppASD, classical Heisenberg Monte Carlo temperature scan with the model's ground state (2 spins and 14 couplings per cell, supercells of some thousands of spins): 81 s on 16 vCPUs (AMD EPYC).", "Together these used 3.1 vCPU-hours."]}}